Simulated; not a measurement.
{"formula": "GeTe", "space_group": "R3m", "property": "a dopant's or impurity's charge states, levels and formation energy", "of": {"defect": "interstitial Cl"}, "series": ["Guests between the atoms in GeTe (R3m)", "Cl between the atoms in different crystals"], "results": {"r²SCAN+rVV10": {"method": {"name": "r²SCAN+rVV10 supercell at one k-point, searched from several starting structures in PBEsol, corrected for its size, and set against HSE06's band edges, with the energies of the states that are stable or nearly so from a larger supercell of 100 atoms at four k-points", "program": "VASP 6.6.1 for the supercells and the alignment of the band edges, and our DFT code for the host's permittivities, gap in HSE06 and competing phases, with our own scripts for the search, the relaxations and the size correction", "known_error": "As it's run here, against 10 measured levels of interstitials (all in Si or Ge), this method was 0.08 eV off on average, or 7% of the gap (18% at worst), where guessing mid-gap is 27% off. Any that it didn't find in the gap (2) count as at its edge. That passed our mark. For impurities of all sorts it missed our pass mark in Ge, since it lacked over a fifth of the levels and it often mistook the change from one guest to another: 29 levels were 24% of the gap off on average, and mostly too high. The tests of the method as it's run here weren't blind: the calculation, and our rules for which values count, were refined after results on those cases had been seen, though nothing was fitted to them. Formation energies were checked only for 8 interstitial 3d metals in Si, and were 0.43 eV (16%) from measured ones on average, and mostly too low.", "formation_energies": "They are VASP's, all lowered by 0.06 eV, which is our DFT code's difference from it on single points at a charge of −1, each with its own elements. That is because VASP's PAW files here are lighter."}, "values": {"host_band_gap_in_HSE06_eV": 0.72, "stable_charges": [0, -1], "transition_levels": [{"charges": "0/-1", "rests_on": "a hydrogen-like model with r²SCAN's band mass", "above_valence_band_eV": 0.0, "below_conduction_band_eV": 0.72, "kind": "shallow acceptor"}], "formation_energy_with_fermi_level_at_valence_band_top_eV": {"+1": 2.41, "0": 2.24, "-1": 2.24}, "formation_energy_with_fermi_level_in_mid_gap_eV": 1.88, "growth_for_these_energies": {"favours_the_defect": "most", "chemical_potentials_from_elements_at_0_K_eV": {"Cl": -1.42}, "in_equilibrium_with": ["elemental Te", "solid GeCl₄ from the Materials Project"]}}, "bader_charges": {"method": "Bader's partition of r²SCAN+rVV10's density in our DFT code, on VASP's structures and spins, in units of e. They are usually much smaller than formal charges.", "by_the_cell's_charge": {"−1": {"guest": -0.67, "nearest_neighbours": [{"element": "Ge", "count": 1, "mean_charge": 0.61, "in_the_perfect_crystal": 0.39}]}}}, "second_code": {"method": "Our DFT code repeated the stable states in r²SCAN+rVV10 as single points on VASP's structures and spins, with its own PAW files and its own energies of the elements. It then searched each for a lower electronic state, with the spin free and the atoms held. The structures, the band edges, any change in a larger supercell and any hydrogen-like estimate are taken from the first calculation, so those aren't checked.", "formation_energy_from_the_elements_in_mid_gap": {"VASP_eV": 0.52, "dft_eV": 0.46, "difference_as_percent": -10.7}, "search_by_charge": {"−1": "It found no state more than 0.05 eV lower."}}}, "HSE06": {"method": {"name": "HSE06 supercell at one k-point, with the atoms relaxed from where r²SCAN+rVV10 left them after a search in PBEsol, and corrected for its size, with r²SCAN+rVV10's changes of energy in a larger supercell of 100 atoms at four k-points", "program": "Our DFT code, after the semilocal runs in VASP 6.6.1, with our own scripts for the search, the relaxations and the size correction", "known_error": "As it's run here, against 9 measured levels of interstitials (all in Si or Ge), this method was 0.13 eV off on average, or 12% of the gap (28% at worst), where guessing mid-gap is 26% off. Any that it didn't find in the gap (2) count as at its edge. That missed our pass mark, since it lacked over a fifth of the levels. It gave no value for 1 more. For impurities of all sorts it missed our pass mark in Ge, since it lacked over a fifth of the levels and it often mistook the change from one guest to another: 30 levels were 24% of the gap off on average, and mostly too high. The tests of the method as it's run here weren't blind: the calculation, and our rules for which values count, were refined after results on those cases had been seen, though nothing was fitted to them."}, "values": {"host_band_gap_eV": 0.72, "stable_charges": [0, -1], "transition_levels": [{"charges": "0/-1", "rests_on": "a hydrogen-like model with r²SCAN's band mass", "above_valence_band_eV": 0.0, "below_conduction_band_eV": 0.72, "kind": "shallow acceptor"}]}, "second_code": {"method": "For a random sample, VASP repeated this study in HSE06 with its own PAW files, from the same structures of r²SCAN's, which it relaxed. It shares the host's gap, the step from the supercell's k-point to the valence-band top, the permittivity and r²SCAN's changes in a larger supercell. It tried only the spins that r²SCAN had, and made no search for a lower state.", "formation_energy_from_the_elements_in_mid_gap": {"dft_eV": 0.75, "VASP_eV": 0.71, "difference_as_percent": -6.0}, "result": "Neither code has a settled deep level."}}, "DD-RSH-CAM": {"method": {"name": "DD-RSH-CAM supercell at one k-point, with the atoms relaxed from where r²SCAN+rVV10 left them after a search in PBEsol, and corrected for its size, with r²SCAN+rVV10's changes of energy in a larger supercell of 100 atoms at four k-points", "program": "Our DFT code, after the semilocal runs in VASP 6.6.1, with our own scripts for the search, the relaxations and the size correction", "known_error": "As it's run here, against 9 measured levels of interstitials (all in Si or Ge), this method was 0.23 eV off on average, or 20% of the gap (54% at worst), and mostly too high, where guessing mid-gap is 26% off. Any that it didn't find in the gap (2) count as at its edge. That missed our pass mark, since it lacked over a fifth of the levels. It gave no value for 1 more. For impurities of all sorts it missed our pass mark in Ge, since it lacked over a fifth of the levels and it often mistook the change from one guest to another: 30 levels were 23% of the gap off on average, and mostly too high. The tests of the method as it's run here weren't blind: the calculation, and our rules for which values count, were refined after results on those cases had been seen, though nothing was fitted to them."}, "values": {"host_band_gap_eV": 0.54, "stable_charges": [0, -1], "transition_levels": [{"charges": "0/-1", "rests_on": "a hydrogen-like model with r²SCAN's band mass", "above_valence_band_eV": 0.0, "below_conduction_band_eV": 0.54, "kind": "shallow acceptor"}]}, "second_code": {"method": "For a random sample, VASP repeated this study in DD-RSH-CAM with its own PAW files, from the same structures of r²SCAN's, which it relaxed. It shares the host's gap, the step from the supercell's k-point to the valence-band top, the permittivity and r²SCAN's changes in a larger supercell. It tried only the spins that r²SCAN had, and made no search for a lower state.", "result": "Neither code has a settled deep level."}}}, "agreement": "The functionals r²SCAN+rVV10, HSE06 and DD-RSH-CAM agree that this defect can turn negative (an acceptor level), and that it is stable at a charge of 0 and −1. A level counts here however deep it is, and needn't dope the crystal. The one level that can be compared is (0/−1): r²SCAN+rVV10, HSE06 and DD-RSH-CAM make it shallow by the same hydrogen-like model, and differ by under 1% of the gap. These results aren't independent: the hybrids start from r²SCAN+rVV10's structures and spins, or from each other's, and try no other charge, and r²SCAN+rVV10 takes HSE06's band edges.", "formation_energy_from_the_elements_in_mid_gap": {"about": "The guest comes from its element at 0 K, and any atom that it replaces returns to its own, so no compound limits their chemical potentials. The Fermi level is in the middle of HSE06's gap, and each method has its own lowest charge there. The elements have r²SCAN's structures and magnetic orders in each method, but for weak moments and moves worth under 0.05 eV, and any change that r²SCAN found in a larger supercell is added in each. Unless it's noted otherwise, the r²SCAN and rev-vdW-DF2 values are VASP's, shifted by our DFT code's difference from it on single points in r²SCAN. The HSE06 value comes from the same code and supercells as its levels, with no dispersion forces. The rev-vdW-DF2 value comes from single points in VASP on r²SCAN's structures and spins, at each charge within 0.5 eV of the lowest in r²SCAN. HSE06's and rev-vdW-DF2's formation energies haven't been checked against measurements.", "r²SCAN+rVV10": {"program": "VASP, shifted towards our DFT code", "charge": -1, "energy_eV": 0.46}, "HSE06": {"program": "our DFT code", "charge": -1, "energy_eV": 0.75, "by_charge_with_fermi_level_at_valence_band_top_eV": {"−1": 1.11}}, "rev-vdW-DF2": {"program": "VASP, shifted towards our DFT code", "charge": -1, "energy_eV": 0.54}, "agreement": {"on_the_sign": "they agree", "spread_eV": 0.29, "spread_as_percent_of_the_mean_size": 50}}, "explaining_quantities": {"about": "These are for the first supercell, and the charges that came out stable, except those whose energy is only an estimate. Each functional relaxes from the last one's structure, and stops once it's predicted to gain under 8 meV more (16 in r²SCAN, after its first step), so distances may be a few hundredths of an Å off its own minimum, or still the last one's. One k-point can split bonds that should be equal, by as much as 6% for a soft centre in a narrow gap, and so a splitting of that size doesn't show a real distortion. A guest's move off its site may be false too. Orbitals are Kohn–Sham ones at the supercell's one k-point, which misses the band edges, and count from that functional's own valence-band top with no correction for the cell's charge, so they aren't transition levels. The nearest atoms needn't all be bonded.", "host_band_edges_on_r²SCAN+rVV10's_structure_with_the_mean_potentials_aligned": {"r²SCAN+rVV10": {"valence_band_top_eV": 0.0, "conduction_band_bottom_eV": 0.52}, "HSE06": {"valence_band_top_eV": -0.11, "conduction_band_bottom_eV": 0.61}}, "host_static_permittivity_in_r²SCAN_principal_values": [39.2, 105.8, 105.8], "r²SCAN+rVV10": {"moments_and_shares": "within VASP's atomic spheres", "by_charge": {"-1": {"nearest_atoms_Å": {"Ge": [2.33], "Te": [3.11, 3.17, 3.17]}, "largest_move_of_a_host_atom_Å": 2.04, "the_cell's_moment_μB": 0, "highest_filled_orbital": {"eV": -0.27, "percent_on_the_guest": 1}, "lowest_empty_orbital": {"eV": 0.77, "percent_on_the_guest": 0}}}}, "HSE06": {"moments_and_shares": "Hirshfeld's and Voronoi's, in our DFT code", "by_charge": {"-1": {"nearest_atoms_Å": {"Ge": [2.3], "Te": [3.15, 3.2, 3.21]}, "largest_move_of_a_host_atom_Å": 2.02, "the_cell's_moment_μB": 0, "highest_filled_orbital": {"eV": -0.31, "percent_on_the_guest": 1}, "lowest_empty_orbital": {"eV": 1.06, "percent_on_the_guest": 0}}}}, "DD-RSH-CAM": {"moments_and_shares": "Hirshfeld's and Voronoi's, in our DFT code", "by_charge": {"-1": {"nearest_atoms_Å": {"Ge": [2.3], "Te": [3.14, 3.21, 3.21]}, "largest_move_of_a_host_atom_Å": 2.05, "the_cell's_moment_μB": 0, "highest_filled_orbital": {"eV": -0.31, "percent_on_the_guest": 2}, "lowest_empty_orbital": {"eV": 0.8, "percent_on_the_guest": 0}}}}}, "structure": {"host": {"relaxed_in": "r²SCAN+rVV10", "relaxed_by": "our DFT code", "cell": {"a": 4.171, "c": 10.808}, "sites": [["Ge", "3a", 0, 0, 0], ["Te", "3a", 0, 0, 0.4678]], "starting_structure": "a calculated one from the Materials Project"}, "defect_in_r²SCAN+rVV10": {"supercell_vectors_Å": [[0.0, 0.0, -10.808], [10.428, 6.021, -3.603], [0.0, -12.042, -3.603]], "the_16_nearest_atoms_from_the_guest_by_charge_Å": {"-1": [["Ge", -0.03, 0.01, 2.32], ["Te", 2.14, 1.25, -1.87], ["Te", -0.01, -2.53, -1.9], ["Te", -2.2, 1.27, -1.89], ["Te", 2.46, -1.35, 1.93], ["Te", 0.05, 2.83, 1.91], ["Te", -2.47, -1.41, 1.89], ["Ge", 2.04, -1.21, -3.35], ["Ge", -0.03, 2.38, -3.34], ["Ge", -2.08, -1.19, -3.35], ["Ge", 2.03, -3.61, 0.29], ["Ge", -2.13, 3.58, 0.29], ["Ge", 4.2, -0.02, 0.3], ["Ge", 2.08, 3.67, 0.28], ["Ge", -2.19, -3.67, 0.26], ["Ge", -4.28, -0.05, 0.26]]}}}, "notes": {"on all the methods": ["Charges from +3 to −1 were calculated, in a supercell of 50 atoms whose images lie 10.8 Å apart. There, at one mean-value k-point, away from Γ, VASP relaxed 74 defect structures with PBEsol, and then, with r²SCAN+rVV10, the best at each charge that the defect held. A relaxation stops, often at its first step in the second functional, once it is predicted to gain under 4 meV more in the first or 8 meV in the second (16 after its first step), and that gain is counted. One that runs out of steps may have up to 50 meV left. The size correction (after Kumagai and Oba) uses a static permittivity of 39 to 106 by axis. Of the structures in PBEsol, 48 began from random places, at charges of +2, +1, 0 and −1, and six of these came to no usable end. Where PBEsol left other forms near the best there, the lowest few were relaxed in r²SCAN+rVV10 too. Last, four in PBEsol began from the best structure of a nearby charge. That stage, with its finds carried to nearby charges, lowered the first supercell's own state by 0.35 eV at 0 and 1.00 eV at −1.", "Only its likeliest places and some random ones were calculated, so a lower one may have been missed.", "A guest that takes a host atom's site, and leaves that atom between the others, can count as this defect too, but the search often misses such forms. The values aren't compared with those of the two as separate defects, which may cost less.", "At a charge of −1 it has in effect taken one Ge's site in the first supercell, so the atom without a site is the host's.", "Only the nearest neighbours are listed, so longer bonds may be left out.", "Every value leaves out spin–orbit coupling, which in r²SCAN+rVV10 narrows the host's gap by 0.10 eV (20%).", "The host was relaxed with its symmetry kept. On a coarser k-mesh that both codes took, VASP's gap with the supercell's PAW files differs from our DFT code's in HSE06 by −0.020 eV (−2.7%), and in DD-RSH-CAM by +0.030 eV (+5.5%).", "DD-RSH-CAM's share of exact exchange comes from the electronic permittivity in r²SCAN, and wasn't made self-consistent. Fitted to the screening in the random-phase approximation on r²SCAN's bands, its inverse range is 1.21 Å⁻¹.", "The search can still miss a lower structure. In 91 settled defects of a random sample, twelve further random starting structures at each charge that they held lowered the least energy at some Fermi level by over 0.1 eV in 11, in r²SCAN's first supercell. The median of those falls was 0.4 eV (17% of the gap), and the largest 1.9 eV. Counting unstable charges too, 27 of 424 states fell by over 0.1 eV. This record's values include no such further random structures.", "At a charge of 0, the stage with random starts replaced the search's earlier state, for a gain of under 0.5 eV. That earlier state didn't go on to any larger supercell or hybrid, where it could be the lower. ", "To scale any error here, 0.1 eV is 14% of this crystal's gap in HSE06. The tests and other runs of ours that the methods' notes cite mostly used earlier builds of the programs."], "on r²SCAN+rVV10": ["Aligned by the mean electrostatic potential, HSE06's valence-band top lies 0.11 eV below r²SCAN+rVV10's, and its conduction-band bottom 0.09 eV above r²SCAN+rVV10's, whose gap is 0.52 eV with the supercell's settings. Unless it is said below, a deep level stays put while those edges move, so its depth changes by that edge's shift.", "With r²SCAN+rVV10, VASP also relaxed the states that are stable or nearly so in a larger supercell, of 100 atoms whose images lie 14.0 Å apart, and corrected them likewise. That changed their energies by +0.08 eV at +1, −0.13 eV at 0 and −0.05 eV at −1. In that cell they and the perfect crystal were last relaxed with four k-points in place of one, which by itself changed their energies by up to 0.16 eV, except that a state with a trapped or a widely spread carrier kept one, and takes that change from a state without it. One k-point had distorted the perfect crystal there, by 0.06 Å (root mean square), which the four undid. The first supercell keeps such a distortion, of 0.04 Å in r²SCAN+rVV10, so its structures are less sure. The results include those changes, while the structures are the first cell's. Any other charge takes the change of the nearest one that was repeated. Counting from the valence-band top, the first cell alone gave (0/−1) shallow, under 0.01 eV from the valence-band top by a hydrogen-like model.", "The level (0/−1) is shallow: no deeper state of its hole was found by a search that began in PBEsol, and a hydrogen-like model with a calculated band mass of 0.18 free-electron masses binds it by under 0.01 eV. No positive state was found to be stable in the gap (though the crossing (+1/−1) lies only 0.09 eV inside the valence band).", "At a charge of −1, it has 1 Ge at 2.33 Å, and one Ge atom has moved 2.0 Å away from it.", "At a charge of +1 it or the atoms near it can rearrange, but the best such structure that was found misses being stable by 0.17 eV where it comes nearest: it has 1 Ge at 2.31 Å and 1 Te at 2.58 Å, and one Te atom has moved 1.1 Å away from it.", "From its element at 0 K, whatever else that would form, it costs 1.42 eV less.", "With the Fermi level at the valence-band top, the formation energy is 3.28 eV at a charge of +3 and 2.74 eV at +2. By these runs those charges are never stable, and in a larger cell the defect may not keep them.", "Cl₂ is taken as no richer than at 1000 K and 1 bar, and all else is at 0 K.", "The chemical potentials rest on energies at 0 K in r²SCAN+rVV10, by our DFT code, of the elements, the host and any competing phases, each relaxed within its symmetry and searched for lower magnetic states in small cells. Those phases were picked from lists of known and predicted crystals by earlier calculations and learned potentials' estimates, so one may have been missed. Unmeasured cells that seem to be only the host with a little of the guest weren't counted.", "The potentials depend on a compound that is made of molecules, and is counted as a solid at 0 K. If it's a gas in a real growth, the defect's cost could differ by an eV or more."], "on HSE06": ["Our DFT code then relaxed the perfect cell and five of the defect's structures in HSE06, on the same lattice but without dispersion forces. The perfect cell's atoms moved by up to 0.01 Å, which gained 0.01 eV, and the defect's structures were given the same moves beforehand. The valence-band top and the gap of 0.72 eV are HSE06's by our DFT code for the crystal's own cell, whose atoms were relaxed likewise, but on a k-mesh and with its symmetry kept. That hardly changed the gap.", "At each structure's end our DFT code searched for a lower electronic state, with the net spin free. The atoms were held in that search, so it can miss a state that is lower only once they have moved. For the states that count it found none more than 0.03 eV lower.", "With r²SCAN+rVV10, VASP also relaxed the states that are stable or nearly so in a larger supercell, of 100 atoms whose images lie 14.0 Å apart, and corrected them likewise. That changed their energies by +0.08 eV at +1, −0.13 eV at 0 and −0.05 eV at −1. In that cell they and the perfect crystal were last relaxed with four k-points in place of one, which by itself changed their energies by up to 0.16 eV, except that a state with a trapped or a widely spread carrier kept one, and takes that change from a state without it. One k-point had distorted the perfect crystal there, by 0.06 Å (root mean square), which the four undid. The first supercell keeps such a distortion, of 0.04 Å in r²SCAN+rVV10, so its structures are less sure. HSE06 wasn't run in that cell, and its energies at those charges are given the same changes. Any other charge takes the change of the nearest one that was repeated.", "As the Fermi level rises through the gap, the defect's charge goes from 0 to −1. (0/−1) is shallow: no deeper state of its hole was found, and a hydrogen-like model with a calculated band mass of 0.18 free-electron masses binds it by under 0.01 eV. No positive state was found to be stable in the gap (though the crossing (+1/−1) lies only 0.11 eV inside the valence band).", "Counting from the valence-band top, the study from r²SCAN+rVV10's energies, in the same gap, has (0/−1) shallow, under 0.01 eV from the valence-band top by a hydrogen-like model.", "At a charge of −1, it has 1 Ge at 2.30 Å, and one Ge atom has moved 2.0 Å away from it.", "At a charge of +1 it can rearrange, but the best such structure that was found misses being stable by 0.23 eV where it comes nearest: it has 1 Ge at 2.29 Å and 1 Te at 2.58 Å, and one Te atom has moved 1.2 Å away from it.", "The defect's own relaxation in HSE06 gained 0.17 eV at +3, 0.03 eV at +2, 0.03 eV at +1, 0.04 eV at 0 and 0.03 eV at −1.", "A shallow level's depth isn't the hybrid's own, since the model takes the mass and permittivity that the study in r²SCAN used."], "on DD-RSH-CAM": ["Our DFT code then relaxed the perfect cell and five of the defect's structures in DD-RSH-CAM, on the same lattice but without dispersion forces. The perfect cell's atoms moved by up to 0.01 Å, which gained 0.01 eV, and the defect's structures were given the same moves beforehand. The valence-band top and the gap of 0.54 eV are DD-RSH-CAM's by our DFT code for the crystal's own cell, whose atoms were relaxed likewise, but on a k-mesh and with its symmetry kept. That narrowed the gap by 0.01 eV. DD-RSH-CAM's share of exact exchange falls from 100% at short range to 3% at long range, which is the inverse of the crystal's electronic permittivity, and is half way between at 0.4 Å.", "At each structure's end our DFT code searched for a lower electronic state, with the net spin free. The atoms were held in that search, so it can miss a state that is lower only once they have moved. For the states that count it found none more than 0.03 eV lower.", "With r²SCAN+rVV10, VASP also relaxed the states that are stable or nearly so in a larger supercell, of 100 atoms whose images lie 14.0 Å apart, and corrected them likewise. That changed their energies by +0.08 eV at +1, −0.13 eV at 0 and −0.05 eV at −1. In that cell they and the perfect crystal were last relaxed with four k-points in place of one, which by itself changed their energies by up to 0.16 eV, except that a state with a trapped or a widely spread carrier kept one, and takes that change from a state without it. One k-point had distorted the perfect crystal there, by 0.06 Å (root mean square), which the four undid. The first supercell keeps such a distortion, of 0.04 Å in r²SCAN+rVV10, so its structures are less sure. DD-RSH-CAM wasn't run in that cell, and its energies at those charges are given the same changes. Any other charge takes the change of the nearest one that was repeated.", "As the Fermi level rises through the gap, the defect's charge goes from 0 to −1. (0/−1) is shallow: no deeper state of its hole was found, and a hydrogen-like model with a calculated band mass of 0.18 free-electron masses binds it by under 0.01 eV. No positive state was found to be stable in the gap (though the crossing (+1/−1) lies only 0.22 eV inside the valence band).", "Counting from the valence-band top, the study from r²SCAN+rVV10's energies, in HSE06's gap of 0.7 eV, has (0/−1) shallow, under 0.01 eV from the valence-band top by a hydrogen-like model.", "At a charge of −1, it has 1 Ge at 2.30 Å, and one Ge atom has moved 2.1 Å away from it.", "At a charge of +1 it can rearrange, but the best such structure that was found misses being stable by 0.44 eV where it comes nearest: it has 1 Ge at 2.30 Å and 1 Te at 2.57 Å, and one Te atom has moved 1.1 Å away from it.", "The defect's own relaxation in DD-RSH-CAM gained 0.10 eV at +3, 0.02 eV at +2, 0.02 eV at +1, 0.01 eV at 0 and 0.01 eV at −1.", "A shallow level's depth isn't the hybrid's own, since the model takes the mass and permittivity that the study in r²SCAN used."]}, "run_times": ["HSE06 single point, with a search for lower states, in our DFT code (50 atoms): 17 s on one H200.", "HSE06 relaxation, with a search for lower states, in our DFT code (50 atoms): 15 s on one H200.", "HSE06 band edges of the host in our DFT code, 2 runs (2 atoms): 11 s each on 16 vCPUs (AMD EPYC).", "HSE06 relaxation of the host's own cell in our DFT code (2 atoms): 12 s on 8 vCPUs (AMD EPYC).", "HSE06 relaxation, with a search for lower states, in our DFT code, 6 runs (50 to 51 atoms): 310 to 1,314 s each on 8 vCPUs (AMD EPYC, Intel Xeon).", "DD-RSH-CAM single point, with a search for lower states, in our DFT code (50 atoms): 27 s on one H200.", "DD-RSH-CAM relaxation, with a search for lower states, in our DFT code (50 atoms): 11 s on one H200.", "DD-RSH-CAM band edges of the host in our DFT code, 2 runs (2 atoms): 9 to 13 s each on 16 vCPUs (AMD EPYC).", "DD-RSH-CAM relaxation of the host's own cell in our DFT code (2 atoms): 9 s on 8 vCPUs (AMD EPYC).", "DD-RSH-CAM relaxation, with a search for lower states, in our DFT code, 6 runs (50 to 51 atoms): 373 to 1,365 s each on 8 vCPUs (AMD EPYC, Intel Xeon).", "HSE06 single point of a reference in our DFT code (2 atoms): 5 s on 8 vCPUs (AMD EPYC).", "r²SCAN+rVV10 single point, with a search for lower states, in our DFT code, 2 runs (50 to 51 atoms): 40 to 101 s each on 8 vCPUs (AMD EPYC, Intel Xeon).", "r²SCAN+rVV10 single point of a reference in our DFT code (2 atoms): 5 s on 8 vCPUs (Intel Xeon)."]}